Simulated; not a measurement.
{"material": "amorphous Al₅₀Ba₂₄Hf₁₈La₈ oxynitride with 22% N", "nominal_atomic_percent": {"Al": 21.51, "Ba": 10.33, "Hf": 7.74, "La": 3.44, "N": 12.53, "O": 44.44}, "how_its_cells_were_made": "The learned potential PET-MAD-S 1.6 cooled 6 melts of about 99 atoms (starting temperature 3500 to 4500 K) at 76 to 99 K/ps, with its pressure corrected to DFT's, to 45% of their starting temperature, and then to 300 K in a few ps. VASP, in r²SCAN+rVV10 without spin, then relaxed each glass's atoms and volume at 0 K. Springs kept the hot anions from pairing. So fast a quench leaves more disorder than a real glass has, and the composition may really crystallise or unmix.", "cell": "Number 2 of 6. One cell's values scatter about the glass's.", "atoms_in_the_cell": {"Al": 21, "Ba": 10, "Hf": 8, "La": 4, "N": 13, "O": 44}, "structure": {"method": "A learned potential's quench, last relaxed in r²SCAN+rVV10 by our DFT code.", "cubic_cell_side_angstrom": 11.536, "positions_angstrom": {"Al": [[3.15, 2.11, 11.0], [8.43, 7.21, 1.27], [3.18, 0.72, 7.83], [2.36, 5.43, 4.61], [9.06, 9.3, 3.25], [7.95, 4.9, 6.09], [7.66, 8.44, 6.17], [5.44, 1.16, 1.54], [1.16, 0.53, 10.01], [9.11, 6.62, 4.09], [9.52, 4.5, 11.2], [3.31, 6.12, 7.29], [7.48, 5.91, 10.58], [5.1, 7.23, 0.33], [0.18, 2.35, 11.41], [9.4, 10.12, 8.56], [7.24, 0.7, 10.1], [9.7, 7.05, 9.61], [0.81, 10.7, 7.59], [8.19, 3.23, 8.49], [10.03, 0.98, 8.9]], "Ba": [[11.5, 3.98, 8.07], [3.14, 3.84, 2.03], [11.36, 9.5, 0.32], [9.12, 0.46, 5.55], [11.52, 7.35, 6.28], [3.6, 10.01, 10.34], [1.33, 10.88, 4.04], [9.13, 0.66, 1.52], [5.34, 2.35, 4.75], [5.38, 6.61, 4.44]], "Hf": [[5.74, 7.1, 8.53], [2.63, 7.73, 1.77], [10.67, 3.63, 4.69], [6.18, 3.18, 11.32], [1.89, 2.38, 5.63], [3.32, 8.98, 6.67], [5.79, 10.34, 4.28], [6.12, 10.41, 7.53]], "La": [[7.59, 9.18, 10.76], [2.13, 6.25, 10.08], [4.84, 3.65, 8.3], [7.98, 4.04, 2.64]], "N": [[8.24, 9.79, 7.24], [9.38, 6.35, 11.38], [8.91, 11.46, 9.88], [2.84, 1.07, 9.6], [8.72, 9.01, 1.43], [3.41, 7.56, 8.41], [6.74, 1.22, 0.23], [1.05, 4.31, 5.23], [5.9, 8.43, 6.88], [7.8, 7.11, 9.17], [1.36, 9.43, 6.45], [5.87, 0.26, 3.02], [4.03, 10.63, 7.64]], "O": [[3.82, 1.31, 0.88], [11.22, 6.41, 8.92], [5.37, 8.13, 10.33], [0.53, 0.64, 0.19], [7.15, 4.03, 7.35], [11.51, 1.84, 5.26], [10.01, 8.08, 4.14], [10.37, 3.23, 0.49], [2.25, 6.23, 3.03], [1.8, 7.97, 11.48], [9.91, 10.81, 3.44], [8.2, 6.71, 5.72], [1.57, 0.71, 7.06], [10.62, 11.19, 7.78], [9.64, 4.36, 6.22], [9.88, 8.83, 9.66], [3.71, 2.13, 6.85], [6.91, 2.35, 9.4], [6.24, 10.9, 9.5], [2.7, 6.76, 5.77], [9.31, 2.49, 3.59], [9.27, 2.06, 7.8], [4.06, 9.42, 4.75], [11.42, 1.81, 9.63], [7.92, 6.5, 2.81], [4.56, 8.31, 1.64], [6.83, 6.88, 0.46], [1.55, 9.22, 2.3], [1.71, 3.17, 11.39], [7.52, 9.17, 4.41], [10.01, 5.21, 3.62], [5.74, 3.11, 1.8], [7.05, 4.48, 4.65], [4.33, 3.34, 10.62], [1.03, 10.48, 9.36], [2.7, 1.74, 4.06], [2.59, 4.78, 8.15], [9.22, 4.21, 9.5], [6.0, 5.18, 9.89], [6.26, 11.51, 5.85], [3.73, 6.12, 0.41], [3.86, 4.52, 4.48], [5.03, 5.7, 7.16], [7.79, 4.33, 0.17]]}}, "density": {"method": "The volume that VASP's r²SCAN+rVV10 gave after the learned potential's quench.", "known_error": "It was 4% from the measured density (root mean square) in 45 oxide glasses and dense films.", "g_per_cm3": 5.2}, "thermal_conductivity": {"method": "Calculated by the harmonic theory of Allen and Feldman, in r²SCAN+rVV10 without spin, by our plane-wave PAW DFT code. That relaxed the cell's atoms again at its volume, to 0.003 eV/Å, and found its force constants by perturbation theory, at 500 eV and Γ. They were interpolated to 4×4×4 wavevectors, with the long-ranged forces of the Born charges. A mode's diffusivity sums its couplings to the others by the heat flux, and we gave that sum's delta function a Gaussian's standard deviation of 1.1 meV, which is four spacings of the lower half of the modes. The modes have Bose–Einstein statistics, and the structure is frozen at every temperature. Anharmonicity, the long free paths of sound waves, any electrons' heat and a film's interfaces are left out.", "known_error": "It usually reads low, and it failed its check on films. For about 55 bulk oxide glasses at room temperature, it gave a median 0.8 of the measured value, and 0.65 to 1.1 for eight in ten. About a quarter of those were measured as diffusivities, which we multiplied by our own heat capacities. For 19 oxide and nitride films the median was 0.8 too, but that range was 0.5 to 1.6, and it predicted the changes between one laboratory's films no better than assuming none. In–Zn and In–Ga–Zn oxides read 0.45 to 0.75, and no oxide of Hf or Zr could be checked. Other temperatures are nearly unchecked, and the cold values can be much lower still, as Si₃N₄'s was at 100 K.", "at_300_k_w_per_m_k": 0.587, "along_x_y_and_z_at_300_k_w_per_m_k": [0.608, 0.571, 0.582], "by_temperature_w_per_m_k": {"100 K": 0.304, "150 K": 0.41, "200 K": 0.488, "250 K": 0.545, "300 K": 0.587, "400 K": 0.641, "500 K": 0.672, "600 K": 0.691}}, "dielectric_response": {"method": "Perturbation theory in r²SCAN+rVV10 by our DFT code, on a shifted 2×2×2 mesh, with the ions' part from the harmonic modes at Γ. One soft mode can dominate that part in a cell.", "known_error": "These weren't themselves checked against measurements. In 356 oxide cells both constants were a median 2% above those of a method in VASP, whose static constant erred by about 25% against measured oxides. That one was 1.6 to 1.8 times too high for five of nine films with much La or Zr, and only 0.4 to 0.6 of the four highest measured constants, those of Nb₂O₅, SrTa₂O₆, LaLuO₃ and a bismuth borate.", "electronic_dielectric_constant": 3.65, "static_dielectric_constant": 13.9, "mean_born_charges_e": {"Al": 2.53, "Ba": 2.7, "Hf": 4.02, "La": 3.89, "N": -2.57, "O": -2.15}}, "run_times": ["r²SCAN+rVV10 relaxation, perturbation theory with a field and Allen–Feldman sums in our DFT code (100 atoms): 635 s on 16 vCPUs (AMD EPYC)."]}